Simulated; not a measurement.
{"film": "amorphous In–Ga–Zn oxide (In:Ga:Zn = 1:2:1)", "defect": "one H in an oxygen vacancy", "method": "Plane-wave PAW DFT in VASP 6.6.1, with the potentials In_d, Ga_d_GW, Zn, O and H, at 450 eV, in a periodic amorphous cell of about 72 metal atoms, made self-consistent at the one k-point (¼, ¼, ¼). Each run begins with a rough one in PBEsol, which in a charged cell gives a BRMIX warning, as it starts from neutral atoms. Every run is a single point at a structure that r²SCAN relaxed in our DFT code, in a cell that a learned potential had quenched. A defect's structure is a minimum from a search about one site. It needn't be the lowest there, nor its charge the stable one. The cell has one defect for about 100 O, and a uniform background cancels any charge. Its O are matched to the perfect film's by the least movement, which also names any vacant site, and a distance from the defect is from the nearest of that site and its H. r²SCAN and LAK are meta-GGAs, and HSE06 is a screened hybrid. A shift is a core electron's binding energy, as XPS sees it, less its element's mean in the perfect cell. An initial-state shift has no hole, and is that of the depth of r²SCAN's 1s level, for the metals too. A shift with the hole comes from the cost in total energy of taking an electron from one atom's O 1s, In 3d, Ga 2p or Zn 2p shell and out of the cell, while the valence electrons relax, without spin, and the atoms and the other core electrons are held. That cost less the 1s level's depth is set against its mean over eight O, or two atoms of that metal, drawn at random from the perfect cell, and the difference is added to the initial-state shift. A defect's cell is aligned with the perfect one on the levels of the half of the atoms that lie furthest from the defect. The atoms described are any hydroxyl's O, the nearest metal to any H on metal and, where electrons are trapped, the nearby metal or pair of metals whose spheres gain most s electrons in r²SCAN. Beside an H, those must also match the metals that hold the electrons in our DFT code. If that leaves no O or no metal, the most changed one is added, which is that within 4 Å whose 1s level the defect moves most, up or down. In, Ga and Zn count as bonded to O within 2.65, 2.35 and 2.5 Å, and to H within 2.45, 2.2 and 2.25, and H to O within 1.3.", "film's_making": "The film is modelled by 8 cubic, periodic and stoichiometric cells of 171 atoms, with no surface and no hydrogen of their own. A learned potential cooled each from a melt, at 10 K/ps from 1,900 to 700 K, at no pressure. r²SCAN relaxed the cells to zero pressure, though a cube keeps a shear stress of about 1 GPa, and aged them: it put a vacancy (neutral, and +2) or a proton at each O, or a hydride beside each metal atom, relaxed, undid that and relaxed again, and kept any form that was over 0.04 eV lower with no O–O or metal–metal bond. A wider search can still find lower ones. A sputtered or ALD film isn't made so, and its structure may differ.", "known_errors": "An initial-state shift can have the wrong sign beside a defect: in our first 450 or so defects, r²SCAN's hole added 0.4 to 1.0 eV at a hydroxyl, and took 0.3 to 1.0 eV from a metal with trapped electrons, 0.2 ± 0.1 from a hydride's metal and 0.1 ± 0.2 from an O beside a vacancy. Beside a charged defect that was alone, with no free carriers, the shifts would be roughly 0.2 eV higher for each positive charge and lower for each negative one, which can be 100% of them, and that isn't added. The few drawn atoms leave the zero of the shifts with a hole unsure by about 0.04 eV, or 8% of a shift of 0.5 eV. In five defects' cells, a cutoff of 600 eV or four k-points moved r²SCAN's shifts by at most 0.01 eV, or 2% of their mean size. Between gases, such shifts were within about 5% of those of PySCF with all electrons, though each metal had only two or three gases. No larger cell was tried, and no second code has repeated a film.", "lab_check": "Against hydroxyls' measured O 1s shifts in eight crystalline hydroxides and oxyhydroxides, r²SCAN's were 14% (0.16 eV) off on average, mostly too small, which passes our bar of 25%. LAK's and HSE06's were 12% off. In amorphous InGaZnO₄, ZnGa₂O₄ and ZnAl₂O₄, seven separations of O 1s from a metal's line, less the same in that metal's own oxide, were 92% (0.23 eV) off in r²SCAN, which misses that bar, though the sources themselves scatter by 0.1 to 0.3 eV. The shifts of metal–metal bonds in GaSe and InSe had the right sign and were 33% too small, but are too few for a test. No shift at a vacancy or a hydride was checked.", "series": "XPS shifts: single H atoms in oxygen vacancies in amorphous In–Ga–Zn oxide (In:Ga:Zn = 1:2:1)", "cell": {"name": "cell 1, site 142", "atoms_with_no_defect": "In18 Ga36 Zn18 O99", "side_Å": 12.86, "film's_density_g/cm³": 5.66}, "charge": "+1", "hydrogen_is": "H on metal", "metals_about_the_vacant_site_in_the_perfect_film": "InGa2", "atoms_within_4_Å_of_the_defect_or_described_below,_by_their_numbers_in_this_cell,_xyz_in_Å": "the vacant site: 0.07 -0.10 0.42; H 170: 0.00 0.00 0.00; Ga 33: -0.11 -1.46 -0.94; In 8: -0.10 1.85 0.41; O 167: 2.31 -0.85 -0.08; O 94: -1.85 -1.63 -0.50; O 110: 1.55 1.35 1.86; O 165: 0.46 -0.78 -2.56; Ga 36: 2.68 -0.10 1.57; O 95: -1.29 2.06 -1.51; In 6: 2.22 0.30 -1.80; O 102: -0.93 2.09 2.33; O 91: 1.42 2.21 -1.64; Zn 54: -3.10 -0.23 -0.58; O 122: 0.57 -3.17 -0.99; In 16: 0.27 0.96 3.66; O 79: 2.04 -0.96 3.20; O 155: -1.00 -0.70 3.93; O 108: -3.44 1.16 0.83; Ga 49: 0.04 2.40 -3.04; O 134: -0.37 3.94 0.19; O 106: -2.25 -2.77 2.26", "about_this_form": ["The film doesn't go back once this defect is undone, so its changes include a lasting rearrangement."], "atoms": [{"line": "O 1s of atom 110", "is": "the most changed O within 4 Å", "neighbours_(and_how_many_O_each_metal_has)": "Ga at 1.86 Å (5 O), In at 2.24 Å (5 O), In at 2.26 Å (5 O), In at 2.36 Å (6 O)", "from_the_defect_Å": 2.53, "in_the_perfect_film": "Ga at 1.79 Å (4 O), In at 2.10 Å (5 O), In at 2.20 Å (6 O)", "moved_from_there_Å": 0.39, "initial-state_shift_in_r²SCAN_eV": 0.18, "of_which_the_change_from_the_perfect_film_eV": 0.44, "shift_with_the_hole_eV": {"r²SCAN": -0.14, "LAK": -0.14, "HSE06": -0.12}}, {"line": "Ga 2p of atom 33", "is": "the nearest metal to an H on metal", "neighbours": "O at 1.81, 1.84 and 1.85 Å; H at 1.74 Å; nearest metal In at 3.04 Å", "from_the_defect_Å": 1.74, "in_the_perfect_film": "O at 1.79, 1.86, 1.86 and 1.90 Å; nearest metal In at 3.11 Å", "moved_from_there_Å": 0.11, "initial-state_shift_in_r²SCAN_eV": 0.39, "of_which_the_change_from_the_perfect_film_eV": 0.39, "shift_with_the_hole_eV": {"r²SCAN": 0.15, "LAK": 0.16, "HSE06": 0.18}}], "other_atoms_within_4_Å": {"columns": "the atom (and its neighbours), its distance from the defect in Å, its initial-state shift in r²SCAN, and the change in that from the perfect film, in eV", "rows": ["In 8 (5 O and 1 H, was 5 O) 1.90 0.48 0.07", "O 167 (In2Ga) 2.42 0.52 0.05", "O 94 (InGaZn) 2.52 0.03 0.31", "O 165 (InGa2) 2.72 0.37 0.01", "Ga 36 (5 O, was 4 O) 2.85 0.53 0.21", "O 95 (InGa2Zn) 2.86 -0.25 -0.20", "In 6 (5 O) 2.87 0.59 0.06", "O 102 (In3) 3.07 -0.43 -0.29", "O 91 (In2Ga2, was InGa2) 3.10 0.58 0.36", "Zn 54 (4 O, was 5 O) 3.16 0.43 0.41", "O 122 (Ga2Zn) 3.37 0.06 -0.06", "In 16 (5 O) 3.41 0.34 0.06", "O 79 (InGa2) 3.52 0.59 -0.12", "O 155 (InGa2) 3.72 0.28 -0.28", "O 108 (InGaZn, was In2GaZn) 3.72 -0.15 -0.14", "Ga 49 (5 O) 3.87 0.10 0.02", "O 134 (InGa2Zn) 3.96 0.01 0.10", "O 106 (In2Ga) 3.98 -0.51 -0.13"]}, "initial-state_shifts_in_r²SCAN_of_the_cell's_98_O": {"mean_change_from_the_perfect_film_of_the_13_within_4_Å_eV": 0.0, "greatest_eV": {"here": 0.77, "at_the_same_sites_in_the_perfect_film": 0.74}, "number_over_+0.8_eV": {"here": 0, "at_the_same_sites_in_the_perfect_film": 0}}, "rough_addition_to_the_shifts_beside_the_defect_if_it_were_alone,_with_no_background_or_free_carriers,_as_a_point_charge_in_the_film's_calculated_static_permittivity_eV": 0.21, "mean_seconds_for_one_hole_on_16_vCPUs,_with_the_last_two_starting_from_r²SCAN's_orbitals": {"the start in PBEsol": 344, "r²SCAN": 604, "LAK": 593, "HSE06": 3119}, "run_times": ["r²SCAN ground state, with core levels and field gradients, in VASP, 2 runs (171 atoms): 684 to 694 s each on 16 vCPUs (AMD EPYC, Intel Xeon).", "single points with a core hole in r²SCAN, then LAK, then HSE06, in VASP, 2 runs (171 atoms): 4,005 to 5,319 s each on 16 vCPUs (AMD EPYC, Intel Xeon).", "LAK ground state, with core levels and field gradients, in VASP (171 atoms): 543 s on 16 vCPUs (AMD EPYC).", "HSE06 ground state, with core levels and field gradients, in VASP (171 atoms): 4,701 s on 16 vCPUs (AMD EPYC)."]}